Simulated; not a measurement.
{"formula": "Y8AgGe3Te4", "space_group": "R-3m", "property": "optical response and colour of a metal", "method": {"name": "r²SCAN+rVV10", "program": "dft", "known_error": "In our tests on 21 metals, its reflectance near 633 nm missed the measured one by 4 percentage points in the median, but by 19 to 28 in copper, TiN and AuAl₂, and in an earlier test by 38 in VN."}, "notes": ["The spectrum is that of independent particles, without local fields or spin–orbit coupling. The free electrons' damping isn't calculated, but taken as 0.1 eV. The transitions between bands are smeared by 0.1 eV, and their lifetimes, which would smooth peaks and dips, are left out.", "A reflectance is a flat surface's at normal incidence, and the colour is that of its mirror reflection in daylight. They and ε are means over polarisations. The film is free-standing and has that mean ε, and the sunlight is AM1.5G. The sphere is far smaller than the wavelength, and a value for a range is a mean over photon energy.", "The lowest plasmon is taken as the first energy at which ε₁ rises through zero with an ε₂ under 2, or under 5 if that zero is sharp. The strongest peak of energy loss can lie far higher. Over 8 eV ε₁ often grazes zero, so the plasmon can be many eV wide, and another zero could have counted. Its energy hasn't been tested against measurement."], "values": {"unscreened_plasma_energy_of_free_electrons_eV": 2.08, "least_unscreened_plasma_energy_over_polarisations_eV": 1.97, "polarisation_of_plasmon_and_onset": "along c", "lowest_plasmon_eV": 14.93, "interband_onset_eV": null, "reflectance_percent": {"450 nm": 34, "550 nm": 37, "633 nm": 37, "650 nm": 37}, "permittivity_at_633_nm": {"ε1": 6.2, "ε2": 10}, "interband_ε2": {"0.5 eV": 31, "0.75 eV": 12, "1 eV": 14, "1.25 eV": 11, "1.5 eV": 10, "2 eV": 11, "3 eV": 8.8, "5 eV": 9.2}, "colour_CIELAB": {"L*": 67, "a*": 0, "b*": 4, "C*": 4}, "sunlight_absorbed_by_an_opaque_piece_percent": 61, "daylight_through_a_10_nm_film_percent": 40, "width_of_hyperbolic_range_eV": 0.0, "absorption_of_a_small_sphere_in_water_um2_per_um3": {"400 to 700 nm": 15, "700 to 1350 nm": 7.5}, "mean_interband_ε2_from_800_to_2500_nm": 14}, "structure": {"cell": {"a": 8.457, "c": 21.229}, "sites": [["Y", "6c", 0, 0, 0.2606], ["Y", "18h", 0.1617, 0.8383, 0.5912], ["Ag", "3a", 0, 0, 0], ["Ge", "9e", 0.5, 0, 0], ["Te", "3b", 0, 0, 0.5], ["Te", "9d", 0.5, 0, 0.5]], "relaxed_in": "r²SCAN+rVV10", "starting_structure": "a calculated one from the Alexandria database"}, "ground_state": {"method": "r²SCAN+rVV10", "program": "dft", "energy_above_hull_meV_per_atom": 57, "magnetic_order": "none"}, "notes_on_the_results": {"notes": ["The free electrons' plasma energy is 2.08 eV (2.0 across c and 2.3 along c). The plasmon is given for light polarised along c, where the crystal conducts best. That polarisation's ε₁ first rises through zero at 0.81 eV, but with an ε₂ of 10 that is too damped to count as a plasmon. The lowest zero that is sharp, or has little loss, is the plasmon at 14.93 eV.", "For light polarised along c, the ε₂ of the transitions between bands is already over 1 at 0.3 eV, the lowest energy that is looked at, so no onset is given. A clear window, in which it stays under 1 just above the plasmon, is looked for only where the plasmon lies under 5 eV.", "The absorption of a small sphere of it in water has no strong, clear peak between 0.5 and 5 eV, but rises to 44 μm² per μm³ by 5 eV. The sphere's plasmon needs ε₁ near −3.5 and a small ε₂.", "From 5.40 eV to 5.97 eV, ε₁ is negative for one polarisation and positive for another. But to count as hyperbolic it has to be larger in size than ε₂ in both, and no such range is 0.05 eV wide. Within that stretch it comes nearest at 5.59 eV, where ε is −0.75 + 8.7i across c and 0.66 + 7.6i along c."]}, "run_times": {"this_property": ["r²SCAN+rVV10 single point with independent-particle optics (16 atoms, 5×5×5 k-mesh, 268 bands, k·p interpolation between the k-points): 86 s on 16 vCPUs (Intel Xeon)."]}}